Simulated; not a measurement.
{"material": "amorphous Al₅₁Si₄₉ oxynitride with 37% N", "nominal_atomic_percent": {"Al": 20.63, "N": 22.04, "O": 37.52, "Si": 19.82}, "how_its_cells_were_made": "The learned potential PET-MAD-S 1.6 cooled 6 melts of about 99 atoms (starting temperature 3600 to 4400 K) at 79 to 96 K/ps, with its pressure corrected to DFT's, to 45% of their starting temperature, and then to 300 K in a few ps. VASP, in r²SCAN+rVV10 without spin, then relaxed each glass's atoms and volume at 0 K. Springs kept the hot anions from pairing. So fast a quench leaves more disorder than a real glass has, and the composition may really crystallise or unmix.", "cell": "Number 6 of 6. One cell's values scatter about the glass's.", "atoms_in_the_cell": {"Al": 21, "N": 21, "O": 38, "Si": 19}, "structure": {"method": "A learned potential's quench, last relaxed in r²SCAN+rVV10 by our DFT code.", "cubic_cell_side_angstrom": 10.239, "positions_angstrom": {"Al": [[9.09, 6.14, 9.02], [5.47, 2.34, 7.82], [4.97, 7.2, 7.91], [9.31, 5.97, 4.22], [5.74, 9.45, 5.64], [3.07, 1.1, 7.89], [1.0, 8.02, 4.1], [3.78, 2.55, 2.33], [5.2, 4.96, 4.13], [9.46, 0.18, 2.94], [5.6, 9.87, 9.48], [2.12, 6.27, 9.27], [8.32, 4.2, 6.94], [7.26, 5.85, 1.63], [8.27, 2.79, 9.96], [3.58, 3.12, 5.29], [0.95, 3.55, 3.09], [0.74, 3.49, 7.41], [3.75, 4.56, 7.31], [5.97, 0.34, 2.23], [5.52, 7.9, 3.19]], "N": [[1.27, 7.01, 2.58], [7.26, 8.41, 5.84], [1.55, 7.44, 7.52], [2.48, 2.68, 3.9], [7.74, 2.54, 4.13], [8.1, 4.41, 8.89], [9.58, 2.99, 6.29], [0.08, 1.87, 3.37], [9.8, 9.49, 1.32], [5.83, 5.01, 0.53], [4.52, 8.45, 6.68], [7.36, 9.4, 9.84], [0.41, 6.8, 10.22], [0.93, 4.47, 1.54], [3.4, 3.4, 0.69], [4.86, 10.13, 0.86], [0.43, 9.54, 9.09], [6.61, 7.57, 1.84], [3.69, 2.62, 7.03], [2.33, 8.68, 0.74], [2.8, 0.93, 2.17]], "O": [[4.87, 0.72, 8.34], [5.69, 2.18, 2.32], [0.97, 9.84, 3.68], [2.4, 10.05, 6.93], [8.54, 0.04, 4.4], [2.55, 0.68, 9.65], [5.87, 6.63, 4.5], [6.73, 4.69, 3.04], [9.95, 9.27, 6.34], [5.19, 4.12, 8.31], [7.85, 6.64, 10.2], [10.02, 5.26, 7.54], [6.56, 2.52, 9.44], [3.18, 6.16, 0.67], [9.86, 4.25, 4.02], [0.59, 6.33, 5.15], [9.1, 7.55, 8.01], [7.76, 0.57, 1.86], [9.35, 7.86, 4.2], [9.03, 5.99, 2.33], [5.25, 3.03, 4.58], [4.17, 4.66, 2.71], [5.62, 9.59, 3.76], [4.11, 4.87, 5.55], [3.62, 6.09, 8.28], [1.15, 1.87, 8.03], [8.07, 3.29, 1.39], [1.94, 4.66, 6.68], [0.85, 2.23, 0.28], [6.26, 6.24, 7.23], [3.91, 7.55, 2.8], [2.42, 8.17, 5.04], [8.08, 5.64, 5.57], [5.46, 7.96, 9.43], [6.04, 0.91, 5.93], [1.61, 4.44, 9.15], [9.09, 1.24, 9.73], [6.83, 3.11, 6.68]], "Si": [[1.67, 1.09, 3.41], [1.0, 6.02, 6.64], [0.09, 8.54, 7.75], [0.79, 1.01, 9.38], [8.73, 8.97, 5.27], [0.3, 6.04, 1.59], [1.75, 3.6, 0.33], [2.73, 7.38, 1.8], [7.07, 3.11, 2.64], [9.37, 2.73, 4.64], [6.88, 6.78, 5.85], [0.64, 8.61, 0.32], [6.37, 4.23, 9.39], [8.51, 10.21, 0.47], [6.83, 7.9, 0.21], [4.23, 4.85, 1.07], [3.19, 10.2, 0.83], [2.85, 8.58, 6.5], [6.53, 2.29, 5.29]]}}, "density": {"method": "The volume that VASP's r²SCAN+rVV10 gave after the learned potential's quench.", "known_error": "It was 4% from the measured density (root mean square) in 45 oxide glasses and dense films.", "g_per_cm3": 3.1}, "thermal_conductivity": {"method": "Calculated by the harmonic theory of Allen and Feldman, in r²SCAN+rVV10 without spin, by our plane-wave PAW DFT code. That relaxed the cell's atoms again at its volume, to 0.003 eV/Å, and found its force constants by perturbation theory, at 500 eV and Γ. They were interpolated to 4×4×4 wavevectors, with the long-ranged forces of the Born charges. A mode's diffusivity sums its couplings to the others by the heat flux, and we gave that sum's delta function a Gaussian's standard deviation of 1.6 meV, which is four spacings of the lower half of the modes. The modes have Bose–Einstein statistics, and the structure is frozen at every temperature. Anharmonicity, the long free paths of sound waves, any electrons' heat and a film's interfaces are left out.", "known_error": "It usually reads low, and it failed its check on films. For about 55 bulk oxide glasses at room temperature, it gave a median 0.8 of the measured value, and 0.65 to 1.1 for eight in ten. About a quarter of those were measured as diffusivities, which we multiplied by our own heat capacities. For 19 oxide and nitride films the median was 0.8 too, but that range was 0.5 to 1.6, and it predicted the changes between one laboratory's films no better than assuming none. In–Zn and In–Ga–Zn oxides read 0.45 to 0.75, and no oxide of Hf or Zr could be checked. Other temperatures are nearly unchecked, and the cold values can be much lower still, as Si₃N₄'s was at 100 K.", "cautions": ["Some of these results are doubtful; see the notes after them."], "at_300_k_w_per_m_k": 1.37, "along_x_y_and_z_at_300_k_w_per_m_k": [1.35, 1.41, 1.37], "by_temperature_w_per_m_k": {"100 K": 0.529, "150 K": 0.838, "200 K": 1.07, "250 K": 1.25, "300 K": 1.37, "400 K": 1.54, "500 K": 1.64, "600 K": 1.7}, "notes_on_the_results": {"cautions": ["In this cell, halving or doubling the Gaussian changes the value at 100 K by 15%."]}}, "dielectric_response": {"method": "Perturbation theory in r²SCAN+rVV10 by our DFT code, on a shifted 2×2×2 mesh, with the ions' part from the harmonic modes at Γ. One soft mode can dominate that part in a cell.", "known_error": "These weren't themselves checked against measurements. In 356 oxide cells both constants were a median 2% above those of a method in VASP, whose static constant erred by about 25% against measured oxides. That one was 1.6 to 1.8 times too high for five of nine films with much La or Zr, and only 0.4 to 0.6 of the four highest measured constants, those of Nb₂O₅, SrTa₂O₆, LaLuO₃ and a bismuth borate.", "electronic_dielectric_constant": 3.27, "static_dielectric_constant": 8.15, "mean_born_charges_e": {"Al": 2.86, "N": -2.23, "O": -1.94, "Si": 3.17}}, "run_times": ["r²SCAN+rVV10 relaxation, perturbation theory with a field and Allen–Feldman sums in our DFT code (99 atoms): 362 s on 16 vCPUs (AMD EPYC)."]}